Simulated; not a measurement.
{"formula": "Lu6Ge4O17", "space_group": "P2/c", "property": "point defect", "of": {"defect": "Ge on Lu's site", "site": ["Lu", "4g", 0.3304, 0.4053, 0.6946]}, "method": {"name": "r²SCAN supercell at one k-point, searched from several starting structures in PBEsol, corrected for its size, and set against HSE06's band edges", "program": "VASP 6.6.1, with our DFT code for the band edges and the permittivity, and pydefect 0.10.1 for the correction", "known_error": "This sort of defect wasn't checked systematically, but donors' levels deeper than 0.1 eV were 0.4 eV from measured ones on average, and anion vacancies' 0.6 eV; formation energies were 0.5 eV off for Schottky and Frenkel pairs, nearly all in halides, and a like calculation of neutral oxygen vacancies was 0.8 eV off."}, "notes": ["The remaining notes are on the crystal's structure and ground state.", "The gap in r²SCAN is typically 20 to 30% too narrow, by our tests."], "caution": "Some of these results are doubtful; see the notes after them.", "values": {"host_band_gap_eV": 5.38, "stable_charges": [1, -1], "further_charges_may_be_stable": true, "transition_levels": [{"charges": "+1/-1", "above_valence_band_eV": 3.54, "below_conduction_band_eV": 1.84}], "formation_energy_with_fermi_level_at_valence_band_top_eV": {"+1": -1.33, "0": 2.47, "-1": 5.75}, "formation_energy_with_fermi_level_in_mid_gap_eV": 1.36, "growth_for_these_energies": {"favours_the_defect": "most", "chemical_potentials_from_elements_at_0_K_eV": {"Ge": 0.0, "Lu": -5.19}, "in_equilibrium_with": ["the phases into which the crystal would decompose, in its place", "elemental Ge", "solid Lu₂O₃ from the Materials Project", "solid Lu₂Ge₂O₇ (structure by analogy)"]}, "opposite_growth": {"chemical_potentials_from_elements_at_0_K_eV": {"Ge": -3.75, "Lu": -8.0}, "in_equilibrium_with": ["the phases into which the crystal would decompose, in its place", "O₂ gas at 1000 K and 1 bar", "solid Lu₂O₃ from the Materials Project", "solid Lu₂Ge₂O₇ (structure by analogy)"], "adds_to_formation_energy_eV": 0.94}, "capture_of_a_carrier": {"charge_before": -1, "captures": "hole", "zero_phonon_line_eV": 3.28, "relaxation_energy_eV": 1.27, "mean_phonon_energy_meV": 55, "huang_rhys_factor": 22.8, "classical_barrier_to_nonradiative_capture_eV": 0.8, "emission_peak_if_radiative_eV": 2.02, "emission_width_at_300_K_eV": 0.7}}, "structure": {"cell": {"a": 10.89, "b": 6.868, "c": 10.528, "beta": 111.58}, "sites": [["Lu", "4g", 0.073, 0.1617, 0.4266], ["Lu", "4g", 0.3304, 0.4053, 0.6946], ["Lu", "4g", 0.4515, 0.2533, 0.0256], ["Ge", "4g", 0.117, 0.3613, 0.8967], ["Ge", "4g", 0.2764, 0.0761, 0.229], ["O", "2e", 0, 0.5296, 0.25], ["O", "4g", 0.0549, 0.1558, 0.9488], ["O", "4g", 0.1286, 0.1426, 0.2482], ["O", "4g", 0.1461, 0.4477, 0.5128], ["O", "4g", 0.2573, 0.1122, 0.6119], ["O", "4g", 0.2597, 0.3239, 0.8623], ["O", "4g", 0.344, 0.2764, 0.1722], ["O", "4g", 0.4005, 0.0222, 0.3872], ["O", "4g", 0.4855, 0.4229, 0.6126]], "relaxed_in": "r²SCAN", "starting_structure": "a measured one from the Crystallography Open Database"}, "ground_state": {"method": "r²SCAN", "program": "our DFT code", "energy_above_hull_meV_per_atom": 14, "magnetic_order": "none"}, "notes_on_the_results": {"notes": ["Charges from +1 to −1 were calculated, in a supercell of 108 atoms whose images lie 12.0 Å apart. There, at one mean-value k-point, away from Γ, VASP relaxed 13 defect structures with PBEsol, and then, with r²SCAN, the best at each charge that the defect held. A relaxation stops, often at its first step in the second functional, once it is predicted to gain under 4 meV more in the first or 8 meV in the second, and that gain is counted. One that runs out of steps may have up to 50 meV left. The size correction (after Kumagai and Oba) uses a static permittivity of 9.1 to 12.0 by axis. Of three sites it is on the one that is lowest at a charge of +1, by 0.20 and 0.28 eV in PBEsol. Its other charges were started only there, and on another site its levels may differ.", "Aligned by the mean electrostatic potential, HSE06's valence-band top lies 0.88 eV below r²SCAN's, and its conduction-band bottom 0.36 eV above r²SCAN's, whose gap is 4.14 eV with the supercell's settings. Unless it is said below, a deep level stays put while those edges move, so its depth changes by that edge's shift.", "The level (+1/−1) takes more than one electron at once (negative U), and there the charge 0 lies 0.26 eV higher.", "At a charge of +1, it has 6 O at 1.88 to 2.05 Å, where Lu had 6 O at 2.16 to 2.27 Å. At a charge of −1, it has 4 O at 2.03 to 2.30 Å, where Lu had 6 O at 2.16 to 2.27 Å (of which 2 O are now 2.67 Å away).", "These energies put the crystal 14 meV per atom above its competing phases of other formulas, which is within the functional's error, so it is taken as level with them, which narrows the chemical potentials' range or fixes them.", "At a charge of −1 the defect can capture a hole from the valence-band top, which frees 3.28 eV. The atoms then move, by 3.7 amu^½ Å in mass-weighted distance, and give 1.27 eV to phonons, so the emission peaks at 2.02 eV. Of that relaxation, 0.33 eV is the correction for the cell's size, mostly for the ions' polarisation beyond it. The motion and its forces are only those within the cell. By the forces that set off that motion, the phonons' mean energy is 55 meV, and so the Huang–Rhys factor is 23. That makes the band 0.62 eV wide at half its height in the cold, and 0.70 eV at 300 K. The two states' parabolas cross 0.80 eV up, which is the classical barrier to capture without light. Any error in HSE06's gap passes into these energies. This capture is at the level (0/−1), 3.28 eV above the valence-band top and 2.09 eV below the conduction-band bottom. That isn't among the levels above, since the state at a charge of 0 misses being stable by 0.26 eV where it comes nearest. In that state, with one unpaired electron and 41% of the atoms' spin on one Ge, it has 6 O at 1.90 to 2.41 Å, where Lu had 6 O at 2.16 to 2.27 Å. Stiff modes rule the phonons' mean energy, so the Huang–Rhys factor is a lower bound. In our tests in GaN, this method's emission peaks were 0.15 to 0.9 eV too low.", "A separate search, for the crystal's doping limits, found this defect lower, with a formation energy at the valence-band top of 5.22 eV at a charge of −1, though perhaps on another site. So a stable charge or a level may be missing or wrong here.", "O₂ is taken as no richer than at 1000 K and 1 bar, and all else is at 0 K. With the Fermi level less than 1.33 eV above the valence-band top its energy is below zero, so it would form until it had pushed the Fermi level back.", "Only the nearest neighbours are listed, so longer bonds may be left out. HSE06 often makes so wide a gap too narrow, by a few tenths of an eV or, in the widest, by over 2 eV, so levels may lie further from one edge or both than is given, and one just inside the true gap may be missed. The edges' error also passes into the formation energies of charged states, and of those with a shallow or localised carrier."]}, "run_times": {"this_property": ["Our DFT code, r²SCAN single point (54 atoms, 18 k-points): 12 s on 16 vCPUs (AMD EPYC).", "Our DFT code, HSE06 single point with band energies (54 atoms, 12 k-points, bands at 2 k-points): 5.2 min on 32 vCPUs (AMD EPYC).", "Our DFT code, r²SCAN single point with band energies (54 atoms, 45 k-points, bands at 4 k-points): 24 s on 16 vCPUs (AMD EPYC).", "Our DFT code, r²SCAN DFPT Γ-point phonons, permittivity and Born charges with their ground state (54 atoms, 18 k-points, further k-points of its own for the field's response): 8.8 min on 16 vCPUs (AMD EPYC).", "pydefect, finite-size charge corrections, 13 runs: 2 to 3 s each on 4 vCPUs, summing to 35 s.", "Its runs, timed or not, include those on the perfect crystal, and any on an element, but not those behind its hull of competing phases."]}}